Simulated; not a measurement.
{"formula": "Zn4AsNBr2", "space_group": "I-4", "property": "electric field gradients and quadrupole couplings", "method": {"name": "r²SCAN", "program": "dft", "known_error": "In our tests on 74 crystals, 83 quadrupole couplings of various elements lay typically 10% from the measured ones, and within 25% four times in five, though small ones can be far off."}, "notes": ["The gradients are for atoms at rest. Vzz is the tensor's principal value of largest size. A coupling is the size of eQVzz/h, for the isotope's tabulated quadrupole moment Q (Stone, IAEA, INDC(NDS)-0833, 2021). A site's number counts its element's sites in the structure's order.", "The remaining notes are on the crystal's structure and ground state.", "The gap in r²SCAN is typically 20 to 30% too narrow, by our tests."], "structure": {"cell": {"a": 5.612, "c": 10.777}, "sites": [["Zn", "8g", 0.1531, 0.284, 0.1378], ["As", "2a", 0, 0, 0], ["N", "2c", 0, 0.5, 0.25], ["Br", "2b", 0, 0, 0.5], ["Br", "2d", 0, 0.5, 0.75]], "relaxed_in": "r²SCAN", "starting_structure": "a calculated one from the Open Quantum Materials Database"}, "values": {"sites": {"Zn": {"Vzz_1e21_V_per_m2": -16.0, "asymmetry": 0.32, "isotope": "67Zn", "quadrupole_coupling_size_MHz": 47.1, "highest_NQR_line_MHz": 13.9}, "As": {"Vzz_1e21_V_per_m2": 2.09, "asymmetry": 0.0, "isotope": "75As", "quadrupole_coupling_size_MHz": 15.7, "highest_NQR_line_MHz": 7.87}, "N": {"Vzz_1e21_V_per_m2": 0.39, "asymmetry": 0.0, "isotope": "14N", "quadrupole_coupling_size_MHz": 0.19, "highest_NQR_line_MHz": 0.143}, "Br1": {"Vzz_1e21_V_per_m2": 2.15, "asymmetry": 0.0, "Vzz_axis": "along c", "isotope": "79Br", "quadrupole_coupling_size_MHz": 16.1, "highest_NQR_line_MHz": 8.03}, "Br2": {"Vzz_1e21_V_per_m2": -13.2, "asymmetry": 0.0, "Vzz_axis": "along c", "isotope": "79Br", "quadrupole_coupling_size_MHz": 98.7, "highest_NQR_line_MHz": 49.4}}}, "ground_state": {"method": "r²SCAN", "program": "dft", "energy_above_hull_meV_per_atom": 29, "magnetic_order": "none"}, "notes_on_the_results": {"notes": ["By Löwdin's projections, Br1's p orbital along the axis of Vzz holds 1.89 electrons, and the two across it 1.89 each on average; Br2's p orbital along the axis of Vzz holds 1.93 electrons, and the two across it 1.87 each on average. These counts move charge from anions to cations, so they compare only between sites with like neighbours, and to about 0.03 electron. In our tests an imbalance of under 0.2 electron followed the gradient poorly."]}, "run_times": {"this_property": ["r²SCAN single point with electric field gradients (8 atoms, 245 k-points): 24 s on 4 vCPUs (Intel Xeon).", "r²SCAN single point (8 atoms, 245 k-points): 28 s on 4 vCPUs (Intel Xeon).", "Together these used 3.5 vCPU-minutes."]}}